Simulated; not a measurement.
{"material": "Ru(0001) on NbO(110) (niobium monoxide structure)", "family": "metal films on metallic oxides", "design": {"metal": "Ru(0001)", "substrate": "NbO(110)"}, "interface": "Ru(0001) on NbO(110) (niobium monoxide structure)", "metal_structure": "hcp", "model": "A clean film on a clean face, at 0 K. It is strained to a common cell with at least six of its atoms to a layer, and never to a smaller one or a multiple of that, even where the two lattices match, so it usually meets the face at many different sites. The work of adhesion is the work to part them, or twice the metal's surface energy if that is less. The contact angle follows from it by the Young–Dupré equation.", "method": "r²SCAN+rVV10 with PAW at 450 eV, in the DFT code. The learned potential PET-MAD searched for the face's reconstruction and the film's placing, and DFT relaxed the lowest that it found, with the ceramic's lower half held and the film's outer layers rigid. There is no dipole correction. Each material's crystal and surface energy, and an insulator's band edges, were calculated once beforehand, and aren't among this design's timed runs.", "check_against_measurements": {"summary": "No measurement of wetting was found for these crystals, so the values are unchecked. On insulating oxides and halides, the same method's changes were 0.73 J/m² off, against 0.84 for predicting none.", "properties": {}}, "caution": "Some of these results are doubtful; see the notes after them.", "work_of_adhesion_J_per_m2": 3.63, "work_to_part_J_per_m2": 3.63, "work_to_part_before_sides_relax_J_per_m2": 4.18, "work_to_part_by_PET_MAD_J_per_m2": 2.97, "given_back_as_sides_relax_J_per_m2": {"film": 0.43, "ceramic": 0.12}, "contact_angle_degrees": 83, "metal_surface_energy_J_per_m2": 3.24, "ceramic_surface_energy_mean_of_both_faces_J_per_m2": 2.82, "first_layer_above_highest_ceramic_atom_angstrom": 1.93, "first_layer_to_nearest_ceramic_atom": {"Ru–Nb": {"least_angstrom": 2.34, "mean_angstrom": 2.85, "film_atoms": 16, "film_atoms_near_the_least": 8, "near_means_within_angstrom": 0.35}, "Ru–O": {"least_angstrom": 2.1, "mean_angstrom": 2.86, "film_atoms": 16, "film_atoms_near_the_least": 5, "near_means_within_angstrom": 0.35}}, "in_the_top_angstrom_of_a_cell_of_the_bare_face": "1 Nb and 1 O", "area_angstrom2": 100.2, "film_principal_strains": [0.0251, -0.0293], "angle_as_laid_between_film_shortest_in_plane_bond_and_face_shortest_repeat_degrees": 15.8, "k_mesh": [4, 2, 1], "crystals": ["NbO is indexed in Pm-3m, with a = 4.208 Å, as DFT relaxed it. It started from the Crystallography Open Database's entry 1010410, which PET-MAD relaxed first."], "structure_relaxed_by_PET_MAD": {"cell_angstrom": [[-5.952, 4.208, 0.0], [-5.952, -12.625, 0.0], [0.0, 0.0, 26.813]], "elements": ["Nb", "Nb", "Nb", "Nb", "Nb", "Nb", "Nb", "Nb", "O", "O", "O", "O", "O", "O", "O", "O", "Nb", "Nb", "Nb", "Nb", "O", "O", "O", "O", "Nb", "Nb", "Nb", "Nb", "Nb", "Nb", "Nb", "Nb", "O", "O", "O", "O", "O", "O", "O", "O", "Nb", "Nb", "Nb", "Nb", "O", "O", "O", "O", "Nb", "Nb", "Nb", "Nb", "Nb", "Nb", "Nb", "Nb", "O", "O", "O", "O", "O", "O", "O", "O", "Nb", "Nb", "Nb", "Nb", "O", "O", "O", "O", "Ru", "Ru", "Ru", "Ru", "Ru", "Ru", "Ru", "Ru", "Ru", "Ru", "Ru", "Ru", "Ru", "Ru", "Ru", "Ru", "Ru", "Ru", "Ru", "Ru", "Ru", "Ru", "Ru", "Ru", "Ru", "Ru", "Ru", "Ru", "Ru", "Ru", "Ru", "Ru", "Ru", "Ru", "Ru", "Ru", "Ru", "Ru", "Ru", "Ru", "Ru", "Ru", "Ru", "Ru", "Ru", "Ru", "Ru", "Ru", "Ru", "Ru", "Ru", "Ru", "Ru", "Ru", "Ru", "Ru", "Ru", "Ru", "Ru", "Ru", "Ru", "Ru", "Ru", "Ru"], "positions_angstrom": [[-10.428, -6.314, 5.609], [-4.476, -6.314, 5.609], [-4.476, 2.104, 5.609], [-4.476, -2.105, 5.609], [-7.428, -6.312, 5.612], [-7.428, -2.103, 5.612], [-7.428, -10.52, 5.612], [-1.476, -2.103, 5.612], [-7.453, -8.418, 5.503], [-7.453, -4.209, 5.503], [-1.502, -0.0, 5.503], [-7.453, -0.0, 5.503], [-10.401, -8.418, 5.5], [-4.45, -8.418, 5.5], [-4.45, -0.001, 5.5], [-4.45, -4.209, 5.5], [-8.928, -8.418, 6.93], [-8.928, -4.21, 6.93], [-2.976, -0.001, 6.93], [-2.976, -4.21, 6.93], [-5.951, -6.314, 7.029], [-5.951, -2.105, 7.029], [-5.951, -10.522, 7.029], [-5.951, 2.103, 7.029], [-7.44, -6.313, 8.488], [-7.44, -2.104, 8.488], [-7.44, -10.521, 8.488], [-1.488, -2.104, 8.488], [-10.416, -6.313, 8.488], [-4.464, -6.313, 8.488], [-4.464, 2.104, 8.488], [-4.464, -2.104, 8.488], [-10.416, -8.417, 8.488], [-4.464, -8.417, 8.488], [-4.464, 0.0, 8.488], [-4.464, -4.208, 8.488], [-7.44, -8.417, 8.488], [-7.44, -4.208, 8.488], [-1.488, -0.0, 8.488], [-7.44, 0.0, 8.488], [-5.939, -8.444, 9.984], [-5.958, -4.167, 10.001], [0.011, -0.05, 9.989], [-5.954, 0.016, 9.995], [-8.924, -6.312, 9.959], [-3.014, -6.299, 9.978], [-2.953, 2.086, 9.967], [-2.974, -2.104, 9.984], [-10.418, -6.31, 11.512], [-4.459, -6.288, 11.586], [-4.418, 2.074, 11.539], [-4.506, -2.102, 11.537], [-7.494, -6.301, 11.544], [-7.497, -2.098, 11.537], [-7.445, -10.546, 11.592], [-1.438, -2.091, 11.539], [-7.347, -8.415, 11.476], [-7.441, -4.201, 11.47], [-1.494, -0.011, 11.423], [-7.416, 0.014, 11.457], [-10.388, -8.434, 11.43], [-4.547, -8.404, 11.506], [-4.487, -0.018, 11.466], [-4.521, -4.194, 11.509], [-8.875, -8.446, 12.845], [-8.978, -4.268, 12.929], [-2.964, -0.07, 12.948], [-2.96, -4.042, 12.937], [-5.979, -6.249, 12.872], [-6.027, -1.986, 12.803], [-5.909, -10.817, 12.798], [-5.878, 2.192, 12.83], [-9.664, 1.756, 14.793], [-7.018, 0.88, 14.91], [-10.402, 4.363, 14.988], [-11.436, -0.209, 14.972], [-8.862, -1.129, 14.93], [-12.195, 2.455, 14.894], [-10.743, -2.865, 14.858], [-8.009, -3.611, 15.037], [-12.632, -4.651, 14.961], [-9.944, -5.512, 14.931], [-13.35, -2.067, 14.381], [-14.513, -6.415, 14.438], [-11.894, -7.179, 14.861], [-15.179, -3.834, 15.153], [-13.654, -9.124, 14.985], [-11.162, -9.883, 14.862], [-11.116, 1.347, 16.979], [-8.534, 0.542, 16.965], [-11.885, 3.958, 17.05], [-12.956, -0.557, 17.064], [-10.396, -1.314, 17.037], [-7.75, -2.069, 17.088], [-12.267, -3.124, 17.013], [-9.656, -3.924, 17.001], [-14.07, -5.026, 17.078], [-11.504, -5.77, 17.033], [-14.815, -2.285, 17.09], [-15.964, -6.752, 17.003], [-13.374, -7.568, 17.007], [-10.832, -8.385, 17.033], [-9.274, 3.194, 17.048], [-12.602, -10.272, 17.066], [-9.625, 1.674, 19.185], [-7.021, 0.885, 19.185], [-10.369, 4.304, 19.185], [-11.485, -0.167, 19.185], [-8.881, -0.956, 19.185], [-12.229, 2.463, 19.185], [-10.741, -2.798, 19.185], [-8.137, -3.587, 19.185], [-12.601, -4.639, 19.185], [-9.997, -5.428, 19.185], [-13.345, -2.008, 19.185], [-14.461, -6.48, 19.185], [-11.857, -7.269, 19.185], [-15.205, -3.85, 19.185], [-13.717, -9.11, 19.185], [-11.113, -9.899, 19.185], [-11.113, 1.323, 21.313], [-8.509, 0.534, 21.313], [-11.857, 3.954, 21.313], [-12.973, -0.518, 21.313], [-10.369, -1.307, 21.313], [-7.765, -2.096, 21.313], [-12.229, -3.148, 21.313], [-9.625, -3.937, 21.313], [-14.089, -4.989, 21.313], [-11.485, -5.778, 21.313], [-14.833, -2.359, 21.313], [-15.949, -6.831, 21.313], [-13.345, -7.62, 21.313], [-10.741, -8.409, 21.313], [-9.253, 3.164, 21.313], [-12.601, -10.25, 21.313]]}, "structure_relaxed_by_DFT": {"cell_angstrom": [[-5.952, 4.208, 0.0], [-5.952, -12.625, 0.0], [0.0, 0.0, 26.813]], "elements": ["Nb", "Nb", "Nb", "Nb", "Nb", "Nb", "Nb", "Nb", "O", "O", "O", "O", "O", "O", "O", "O", "Nb", "Nb", "Nb", "Nb", "O", "O", "O", "O", "Nb", "Nb", "Nb", "Nb", "Nb", "Nb", "Nb", "Nb", "O", "O", "O", "O", "O", "O", "O", "O", "Nb", "Nb", "Nb", "Nb", "O", "O", "O", "O", "Nb", "Nb", "Nb", "Nb", "Nb", "Nb", "Nb", "Nb", "O", "O", "O", "O", "O", "O", "O", "O", "Nb", "Nb", "Nb", "Nb", "O", "O", "O", "O", "Ru", "Ru", "Ru", "Ru", "Ru", "Ru", "Ru", "Ru", "Ru", "Ru", "Ru", "Ru", "Ru", "Ru", "Ru", "Ru", "Ru", "Ru", "Ru", "Ru", "Ru", "Ru", "Ru", "Ru", "Ru", "Ru", "Ru", "Ru", "Ru", "Ru", "Ru", "Ru", "Ru", "Ru", "Ru", "Ru", "Ru", "Ru", "Ru", "Ru", "Ru", "Ru", "Ru", "Ru", "Ru", "Ru", "Ru", "Ru", "Ru", "Ru", "Ru", "Ru", "Ru", "Ru", "Ru", "Ru", "Ru", "Ru", "Ru", "Ru", "Ru", "Ru", "Ru", "Ru"], "positions_angstrom": [[-10.428, -6.314, 5.609], [-4.476, -6.314, 5.609], [-4.476, 2.104, 5.609], [-4.476, -2.105, 5.609], [-7.428, -6.312, 5.612], [-7.428, -2.103, 5.612], [-7.428, -10.52, 5.612], [-1.476, -2.103, 5.612], [-7.453, -8.418, 5.503], [-7.453, -4.209, 5.503], [-1.502, -0.0, 5.503], [-7.453, -0.0, 5.503], [-10.401, -8.418, 5.5], [-4.45, -8.418, 5.5], [-4.45, -0.001, 5.5], [-4.45, -4.209, 5.5], [-8.928, -8.418, 6.93], [-8.928, -4.21, 6.93], [-2.976, -0.001, 6.93], [-2.976, -4.21, 6.93], [-5.951, -6.314, 7.029], [-5.951, -2.105, 7.029], [-5.951, -10.522, 7.029], [-5.951, 2.103, 7.029], [-7.44, -6.313, 8.488], [-7.44, -2.104, 8.488], [-7.44, -10.521, 8.488], [-1.488, -2.104, 8.488], [-10.416, -6.313, 8.488], [-4.464, -6.313, 8.488], [-4.464, 2.104, 8.488], [-4.464, -2.104, 8.488], [-10.416, -8.417, 8.488], [-4.464, -8.417, 8.488], [-4.464, 0.0, 8.488], [-4.464, -4.208, 8.488], [-7.44, -8.417, 8.488], [-7.44, -4.208, 8.488], [-1.488, 0.0, 8.488], [-7.44, 0.0, 8.488], [-5.94, -8.421, 9.971], [-5.959, -4.204, 9.986], [0.009, -0.034, 9.967], [-5.957, 0.018, 9.981], [-8.926, -6.329, 9.948], [-3.007, -6.303, 9.976], [-2.954, 2.086, 9.958], [-2.967, -2.103, 9.971], [-10.419, -6.319, 11.51], [-4.465, -6.307, 11.575], [-4.406, 2.078, 11.526], [-4.492, -2.098, 11.512], [-7.468, -6.32, 11.496], [-7.507, -2.119, 11.55], [-7.452, -10.555, 11.563], [-1.434, -2.102, 11.568], [-7.348, -8.428, 11.453], [-7.439, -4.222, 11.447], [-1.484, -0.021, 11.391], [-7.428, -0.003, 11.434], [-10.414, -8.434, 11.415], [-4.534, -8.418, 11.458], [-4.483, -0.012, 11.432], [-4.513, -4.204, 11.469], [-8.893, -8.47, 12.803], [-8.977, -4.279, 12.88], [-2.964, -0.088, 12.902], [-2.972, -4.039, 12.876], [-5.997, -6.269, 12.85], [-6.013, -1.982, 12.766], [-5.92, -10.807, 12.783], [-5.867, 2.143, 12.836], [-9.673, 1.78, 14.751], [-6.992, 0.921, 14.856], [-10.415, 4.39, 14.95], [-11.445, -0.167, 14.925], [-8.852, -1.071, 14.884], [-12.18, 2.46, 14.841], [-10.725, -2.819, 14.809], [-8.027, -3.546, 14.97], [-12.618, -4.625, 14.904], [-9.935, -5.497, 14.898], [-13.328, -2.028, 14.448], [-14.479, -6.429, 14.462], [-11.897, -7.158, 14.835], [-15.195, -3.791, 15.068], [-13.631, -9.13, 14.917], [-11.112, -9.864, 14.795], [-11.106, 1.357, 16.938], [-8.524, 0.59, 16.92], [-11.879, 3.985, 17.0], [-12.97, -0.506, 16.997], [-10.387, -1.271, 16.981], [-7.762, -2.036, 17.038], [-12.251, -3.104, 16.945], [-9.647, -3.893, 16.95], [-14.077, -4.973, 17.011], [-11.51, -5.725, 16.98], [-14.814, -2.274, 17.043], [-15.948, -6.74, 16.964], [-13.374, -7.556, 16.963], [-10.8, -8.364, 16.992], [-9.27, 3.227, 16.976], [-12.604, -10.234, 17.022], [-9.624, 1.707, 19.101], [-7.02, 0.918, 19.101], [-10.368, 4.338, 19.101], [-11.484, -0.134, 19.101], [-8.88, -0.923, 19.101], [-12.228, 2.496, 19.101], [-10.74, -2.764, 19.101], [-8.136, -3.554, 19.101], [-12.6, -4.606, 19.101], [-9.996, -5.395, 19.101], [-13.344, -1.975, 19.101], [-14.459, -6.447, 19.101], [-11.856, -7.236, 19.101], [-15.203, -3.816, 19.101], [-13.715, -9.077, 19.101], [-11.112, -9.866, 19.101], [-11.112, 1.356, 21.229], [-8.508, 0.567, 21.229], [-11.856, 3.987, 21.229], [-12.971, -0.485, 21.229], [-10.368, -1.274, 21.229], [-7.764, -2.063, 21.229], [-12.228, -3.115, 21.229], [-9.624, -3.904, 21.229], [-14.087, -4.956, 21.229], [-11.484, -5.745, 21.229], [-14.831, -2.326, 21.229], [-15.947, -6.798, 21.229], [-13.343, -7.587, 21.229], [-10.74, -8.376, 21.229], [-9.252, 3.198, 21.229], [-12.6, -10.217, 21.229]]}, "notes_on_the_results": {"known_limit": "There is no Hubbard U, and no spin unless the metal is a magnet, so the oxide's metal ions at the cut face may be poorly described. "}, "run_times": ["search of a film's placings with PET-MAD (136 atoms): 136 s on 16 vCPUs (AMD EPYC).", "r²SCAN+rVV10 relaxation of a slab, 5 runs (64 to 136 atoms): 68 to 612 s each on 16 vCPUs (AMD EPYC, Intel Xeon)."]}